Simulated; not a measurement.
{"formula": "AgI", "space_group": "F-43m", "property": "relaxed structure and ground state", "method": {"name": "PBE0", "program": "dft", "in_general": "The crystal is relaxed with density functional theory in a plane-wave PAW code, using PBE0, a hybrid functional with a quarter of exact exchange, with spin. DFT starts from a learned potential's guess (PET-MAD or PET-OMat) where that lies near the starting structure, and from the starting structure too where the guess goes far. A few collinear magnetic orders are tried wherever a moment survives, and the relaxation keeps the starting symmetry unless such an order lowers it. All this is at 0 K, for perfectly ordered crystals, without zero-point energy, spin–orbit coupling, a Hubbard U or long-range dispersion forces. Here r²SCAN relaxes each crystal first and searches its magnetic orders. PBE0 then relaxes it again on a coarser k-mesh, and its energy is corrected to the usual mesh by the change that r²SCAN shows between the two. In HSE06, where we tested it, that leaves an error of about 2 meV per atom in an insulator, and up to 20 in a metal. Where both functionals give a crystal no moments and a gap of over 0.15 eV, and r²SCAN shows that the coarser mesh displaces its structure, that is corrected in the same way.", "caveats": ["Spin–orbit coupling, which is left out, may narrow this gap. In our tests on 207 iodides, pooled over methods from PBE and r²SCAN to hybrids and G₀W₀, it took 0.2 eV off the gap in the median, and up to 0.5."]}, "structure": {"cell": {"a": 6.62}, "sites": [["Ag", "4a", 0, 0, 0], ["I", "4c", 0.25, 0.25, 0.25]], "relaxed_in": "PBE0", "starting_structure": "a measured one from the Crystallography Open Database", "before_relaxation": {"space_group": "F-43m", "cell": {"a": 6.499}, "sites": [["Ag", "4a", 0, 0, 0], ["I", "4c", 0.25, 0.25, 0.25]]}}, "values": {"volume_Å3_per_atom": 36.27, "density_g_per_cm3": 5.37, "formation_energy_eV_per_atom": -0.434, "band_gap_eV": 3.17, "least_direct_gap_eV": 3.17, "magnetic_order": "none"}, "measured": ["Measured at an unlisted temperature: a = 6.499 Å (Hull and Keen, Physical Review B, 1999; COD 9011693). The relaxed volume is 5.7% larger."], "notes_on_the_results": {"notes": ["Relaxed AgI: space group F-43m, 2 atoms in the primitive cell, 36.27 Å³ per atom, 5.37 g/cm³", "Neighbours: Ag has 4 I at 2.87 Å [AgI₄ tetrahedron]. I has 4 Ag at 2.87 Å.", "Formation energy: −0.434 eV per atom, from fcc Ag (space group Fm-3m) and solid I₂ (space group Cmce).", "Magnetism: no moments.", "r²SCAN had relaxed the crystal to 35.55 Å³ per atom.", "Band gap (PBE0): 3.17 eV, direct, at Γ. Spin–orbit coupling, which is left out, may narrow this gap. In our tests on 207 iodides, pooled over methods from PBE and r²SCAN to hybrids and G₀W₀, it took 0.2 eV off the gap in the median, and up to 0.5. On this structure r²SCAN's gap is 1.82 eV, and direct."]}, "run_times": {"this_calculation": ["r²SCAN single point, 3 runs (2 atoms): from 1 s (8×8×8 k-mesh) to 3 s (5×5×5 k-mesh, spin-polarised) on 4 vCPUs (AMD EPYC), summing to 5 s.", "r²SCAN relaxation, 2 runs (2 atoms, 3 steps): 4 s (8×8×8 k-mesh) and 7 s (5×5×5 k-mesh) on 4 vCPUs.", "PBE0 relaxation (2 atoms, 4×4×4 k-mesh, 3 steps): 17 s on 16 vCPUs (AMD EPYC).", "r²SCAN single point with band energies, 2 runs (2 atoms, 5×5×5 k-mesh): 1 s (bands at 2 k-points) and 4 s (bands at 47 k-points) on 4 vCPUs.", "PBE0 single point (2 atoms, 5×5×5 k-mesh): 6 s on 16 vCPUs (AMD EPYC).", "Together these used 7.5 vCPU-minutes."]}}